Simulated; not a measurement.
{"formula": "K4Y3MnTe8", "space_group": "R-3m", "property": "plasma frequency and Fermi velocity", "method": {"name": "r²SCAN+rVV10", "program": "The DFT code and BoltzTraP2 26.3.1", "known_error": "In our tests on 28 metals, its plasma frequencies missed the measured ones by 13% in the median and were mostly too high, most of all in the magnets Fe and FeSn, at 1.7 and 2.6 times the measured."}, "notes": ["BoltzTraP2 interpolated the bands from 2496 irreducible k-points. The sums over the Fermi surface are at 300 K, without spin–orbit coupling. The plasma frequency is Drude's, unscreened. All electrons are taken to have one mean free path λ, which isn't calculated. Correlations that make electrons heavier are left out.", "These are the figures of the magnetic order that is given, and can change much with that order.", "The remaining notes are on the crystal's structure and ground state.", "r²SCAN+rVV10 can give a metal moments that are too large, or that the real one lacks, and can choose the wrong order."], "caution": "The crystal's structure or ground state is in some doubt; see the notes after the results.", "values": {"plasma_frequency_eV": 0.76, "rms_fermi_velocity_1e5_m_per_s": 1.91, "resistivity_times_mean_free_path_1e-16_ohm_m2": 176, "lowest_plasma_frequency_eV": 0.27, "highest_plasma_frequency_eV": 0.91, "resistivity_times_mean_free_path_along_best_axis_1e-16_ohm_m2": 124, "resistivity_times_mean_free_path_along_worst_axis_1e-16_ohm_m2": null, "spin_polarisation_of_current_percent": 89}, "structure": {"cell": {"a": 8.802, "c": 24.321}, "sites": [["K", "3a", 0, 0, 0], ["K", "9e", 0.5, 0, 0], ["Y", "9d", 0.5, 0, 0.5], ["Mn", "3b", 0, 0, 0.5], ["Te", "6c", 0, 0, 0.2381], ["Te", "18h", 0.1594, 0.8406, 0.568]], "relaxed_in": "r²SCAN+rVV10", "starting_structure": "a calculated one from the Alexandria database"}, "ground_state": {"method": "r²SCAN+rVV10", "program": "dft", "energy_above_hull_meV_per_atom": 53, "magnetic_order": "ferromagnetic", "kind_of_order_is_decided_in_this_method": false}, "notes_on_the_results": {"notes": ["The plasma frequency is 0.91 eV in the ab plane and 0.27 along c, with a root mean square of 0.76.", "The resistivity times λ is 124 × 10⁻¹⁶ Ω m² in the ab plane and 1200 along c, with a harmonic mean of 176. A product of over 999 isn't given as a value, since it is only rough, and the k-mesh's noise can make it far too low.", "The mean plasma frequency is 0.74 eV for the majority spin and 0.18 eV for the minority spin, which add in squares. In these sums the two spins have 0.19 and 0.01 states per eV and atom, with root-mean-square velocities of 1.92 and 1.81 × 10⁵ m/s. With one relaxation time, the current's spin polarisation is 89%, in favour of the majority spin.", "The remaining notes are on the crystal's structure and ground state.", "The magnetic order is undecided, since the lowest states are too close to rank with confidence.", "The Mn ions lie on a symmetry axis and, by a rough count from the net moment, may have their d level partly filled. Uniform strains that split it led to no clearly lower state, but no run started from a Jahn–Teller distortion that alternates from ion to ion. So r²SCAN+rVV10 could have missed a gap that needs such a distortion, or an order of the orbitals or charges.", "The ground state's Fermi level lies about 0.2 eV below a gap of about 1.3 eV, with 1 hole between them for every 16 atoms.", "Spin–orbit coupling takes the ground state's density of states at the Fermi level from 0.23 to 0.30 per eV per atom."]}, "run_times": {"this_property": ["r²SCAN+rVV10 single point with band energies, 15 runs (16 atoms, 8×8×8 k-mesh, spin-polarised): from 59 s (bands at 49 k-points) to 4.2 min (bands at 320 k-points) on 16 vCPUs (Intel Xeon), summing to 37 min.", "BoltzTraP2, band interpolation and Boltzmann transport, 6 runs (16 atoms, 8 bands): from 3 s (24 irreducible k-points) to 36 s (2,496 irreducible k-points) on 4 vCPUs (AMD EPYC), summing to 58 s.", "Together these used 10 vCPU-hours."]}}